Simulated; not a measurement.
{"material": "amorphous Si₆₈N₂₄O₈ at 2.502 g/cm³", "family": "covalent amorphous films", "design": {"base": "Si", "second": "N", "second_percent": 24, "third": "O", "third_percent": 8, "fourth": null, "fourth_percent": 0, "packing": 97}, "nominal_atomic_percent": {"N": 24.0, "O": 8.0, "Si": 68.0}, "method": "One cell of this glass, which learned potentials quenched from the melt and DFT then relaxed. One cell's values scatter about the glass's. Springs hindered gas molecules from forming while it was hot, and where there is Si they also hinder any O from bonding to C or H. The density is an input. So fast a quench leaves far more dangling bonds than a real film has, and the composition may really crystallise or unmix. VASP then calculated the cells in r²SCAN+rVV10 at one k-point, without spin. A cell counts as relaxed if no force is over 0.15 eV/Å. A learned potential proposes how the ions follow a strain or a field, and directions in which it slides are pinned. That can leave one cell's modulus a fifth too high. The moduli are Voigt's averages, an upper bound. Neighbours are counted within 0.4 Å of the sum of their covalent radii but not across four-membered rings, and their means are over the atoms other than hydrogen. The mean bond length averages each kind of bond's median, and leaves out bonds to hydrogen. The formation energy is from the elements' crystals and molecules, whose runs had their own cutoff and k-meshes, with no correction. The electrons' responses are plain r²SCAN's. The spectrum is of independent electrons on a finer mesh, with the empty bands raised by HSE06's shift. The index is at 633 nm, from ε∞ in a finite field, with that spectrum's dispersion. A defect's absorption can pull a cell's index below √ε∞.", "check_against_measurements": {"summary": "Against measurements on deposited films, at their measured densities, this method's mean error, and its root-mean-square error in a change, were: Young's modulus 15% high and 31% (9 cases, and 4 with no value); index 31% high and 76% (10 cases, and 7 with no value); dielectric constant κ 4% low and 23% (13 cases, and 1 with no value). Over amorphous materials of all sorts, they were 1% high and 2% for 50 bond lengths, and 1% high and 13% for 53 coordination numbers. The index did no better than predicting no change. No formation energy or thermal conductivity was compared.", "properties": {"Young's modulus": {"bar": "missed, with an error in a change of 31%, against a bar of 22% and 143% for predicting no change", "least_change_taken_as_resolved": "37%"}, "dielectric constant κ": {"bar": "missed, with an error in a change of 23%, against a bar of 15% and 40% for predicting no change", "least_change_taken_as_resolved": "27%"}, "mean bond length": {"bar": "missed, with an error in a change of 2.7% among films, against a bar of 2% and 22% for predicting no change", "least_change_taken_as_resolved": "4%"}, "mean coordination number": {"bar": "missed, with an error in a change of 13% (15% among films), against a bar of 10% and 69% for predicting no change", "least_change_taken_as_resolved": "17%"}}, "failed": {"refractive index": "an error in a change of 76%, against a bar of 3.5% and 18% for predicting no change"}}, "atoms_in_the_cell": {"N": 24, "O": 8, "Si": 68}, "density_g_per_cm3": 2.502, "youngs_modulus_gpa": 134.228, "mean_coordination": 3.54, "mean_bond_length_angstrom": 2.058, "formation_energy_ev_per_atom": -0.567, "pressure_gpa": -2.267, "bulk_modulus_gpa": 84.591, "shear_modulus_gpa": 54.32, "hse06_gap_between_levels_at_gamma_ev": 0.508, "failures": ["It gave no response to a field. Its ε∞ was very uneven or far too large, as a level in the gap can make it, and is left out."], "structure_from_the_learned_potential": {"cubic_cell_side_angstrom": 11.636, "positions_angstrom": {"N": [[2.174, 8.298, 1.779], [7.3, 11.008, 5.362], [7.606, 1.184, 7.562], [5.048, 4.344, 9.486], [10.201, 4.536, 9.661], [2.776, 4.037, 7.564], [6.029, 4.605, 4.363], [5.393, 3.051, 6.884], [9.15, 1.645, 10.183], [7.254, 2.16, 5.005], [0.885, 1.867, 6.444], [9.774, 0.634, 5.798], [7.117, 3.232, 11.407], [0.075, 4.924, 7.12], [9.915, 3.394, 0.825], [0.806, 3.047, 8.982], [4.163, 8.816, 11.245], [7.686, 3.567, 8.85], [2.941, 1.286, 8.322], [6.563, 10.76, 11.584], [5.011, 0.279, 6.909], [10.037, 2.671, 7.612], [4.118, 11.085, 10.081], [5.587, 1.714, 9.35]], "O": [[9.553, 7.803, 9.171], [8.024, 5.985, 10.313], [9.953, 6.348, 2.396], [9.872, 7.403, 0.078], [7.647, 8.497, 10.958], [7.298, 8.11, 7.993], [8.652, 5.829, 7.762], [9.458, 8.026, 6.479]], "Si": [[6.051, 4.064, 0.922], [6.106, 0.056, 1.402], [10.596, 10.145, 10.631], [0.001, 9.08, 4.403], [3.966, 1.145, 9.746], [3.874, 7.292, 10.251], [2.871, 0.181, 3.608], [5.8, 10.552, 6.168], [4.063, 9.974, 4.576], [4.492, 4.273, 7.765], [10.663, 0.744, 10.372], [0.82, 5.767, 0.065], [3.904, 8.405, 1.386], [2.609, 6.528, 5.688], [5.305, 6.191, 4.406], [2.116, 8.794, 5.447], [8.6, 4.969, 9.162], [10.07, 7.37, 5.07], [4.23, 8.063, 8.091], [10.929, 4.048, 11.216], [8.566, 6.721, 3.28], [10.775, 2.027, 6.163], [2.437, 9.548, 7.635], [8.273, 10.423, 4.042], [3.263, 0.056, 7.107], [10.475, 11.18, 4.574], [2.764, 4.584, 0.772], [8.271, 0.94, 2.028], [1.395, 5.393, 4.064], [8.186, 2.711, 3.615], [10.58, 0.58, 2.45], [10.913, 7.077, 1.292], [8.605, 2.366, 0.115], [0.534, 8.915, 2.095], [6.33, 3.212, 9.851], [7.524, 8.795, 2.549], [1.497, 0.447, 5.554], [1.596, 6.858, 9.741], [4.394, 6.193, 2.141], [4.641, 5.177, 11.001], [2.906, 10.16, 10.953], [5.892, 1.547, 7.664], [1.928, 3.507, 2.735], [1.891, 2.532, 7.773], [7.152, 4.702, 2.98], [2.842, 1.925, 0.009], [8.661, 2.175, 8.544], [0.06, 10.894, 0.963], [4.753, 6.345, 6.653], [5.507, 10.106, 10.391], [8.034, 9.818, 0.294], [1.705, 5.477, 7.563], [4.784, 2.116, 1.483], [2.095, 6.598, 2.199], [8.777, 7.414, 10.558], [5.328, 9.757, 2.62], [10.294, 3.419, 4.344], [5.764, 3.076, 5.169], [8.036, 0.86, 5.926], [3.888, 2.268, 3.629], [1.104, 9.222, 9.622], [8.744, 7.46, 7.79], [11.079, 3.858, 8.334], [6.154, 9.286, 8.175], [0.725, 2.358, 10.585], [11.133, 5.308, 5.45], [11.094, 2.866, 2.206], [2.286, 11.56, 1.169]]}}, "structure_relaxed_by_dft": {"cubic_cell_side_angstrom": 11.636, "positions_angstrom": {"N": [[2.187, 8.265, 1.767], [7.285, 10.976, 5.365], [7.558, 1.197, 7.538], [5.053, 4.387, 9.465], [10.178, 4.536, 9.676], [2.761, 4.092, 7.59], [6.184, 4.646, 4.378], [5.372, 3.093, 6.85], [9.102, 1.61, 10.15], [7.222, 2.126, 4.984], [0.87, 1.949, 6.43], [9.761, 0.643, 5.839], [7.133, 3.214, 11.384], [0.031, 4.95, 7.117], [9.921, 3.334, 0.817], [0.792, 3.091, 8.961], [4.148, 8.822, 11.229], [7.662, 3.569, 8.838], [2.9, 1.31, 8.308], [6.587, 10.737, 11.582], [4.956, 0.306, 6.871], [10.005, 2.697, 7.607], [4.105, 11.122, 10.098], [5.541, 1.743, 9.324]], "O": [[9.529, 7.791, 9.188], [7.998, 5.954, 10.334], [9.967, 6.331, 2.433], [9.888, 7.338, 0.077], [7.624, 8.427, 10.992], [7.306, 8.19, 7.999], [8.605, 5.845, 7.775], [9.436, 8.019, 6.473]], "Si": [[6.116, 4.105, 0.908], [6.132, 0.072, 1.414], [10.542, 10.161, 10.734], [11.624, 9.044, 4.387], [3.93, 1.188, 9.745], [3.846, 7.287, 10.24], [2.867, 0.218, 3.666], [5.755, 10.559, 6.167], [4.046, 9.949, 4.548], [4.492, 4.344, 7.738], [10.611, 0.706, 10.108], [0.89, 5.673, 0.148], [3.931, 8.411, 1.391], [2.567, 6.511, 5.717], [5.791, 6.372, 4.404], [2.105, 8.759, 5.442], [8.576, 4.959, 9.167], [10.036, 7.374, 5.055], [4.215, 8.053, 8.079], [10.933, 4.003, 11.201], [8.509, 6.725, 3.276], [10.755, 2.059, 6.165], [2.419, 9.544, 7.653], [8.343, 10.365, 4.12], [3.199, 0.077, 7.1], [10.665, 11.228, 4.689], [2.819, 4.339, 0.717], [8.291, 0.933, 2.001], [1.405, 5.352, 4.073], [8.189, 2.661, 3.615], [10.555, 0.522, 2.512], [10.921, 7.022, 1.306], [8.595, 2.328, 0.09], [0.553, 8.874, 2.077], [6.304, 3.226, 9.841], [7.522, 8.793, 2.567], [1.37, 0.49, 5.516], [1.565, 6.834, 9.817], [4.508, 6.274, 2.194], [4.657, 5.201, 11.008], [2.903, 10.191, 10.984], [5.842, 1.581, 7.633], [1.964, 3.464, 2.762], [1.882, 2.586, 7.751], [7.252, 4.651, 2.935], [2.783, 1.974, 11.626], [8.615, 2.18, 8.518], [0.088, 10.899, 1.023], [4.716, 6.382, 6.553], [5.497, 10.13, 10.37], [8.011, 9.741, 0.316], [1.654, 5.512, 7.602], [4.894, 2.136, 1.489], [2.209, 6.55, 2.23], [8.77, 7.367, 10.577], [5.328, 9.775, 2.604], [10.271, 3.427, 4.335], [5.781, 3.128, 5.141], [8.015, 0.848, 5.918], [3.97, 2.269, 3.611], [1.072, 9.216, 9.679], [8.724, 7.476, 7.797], [11.048, 3.879, 8.33], [6.121, 9.309, 8.17], [0.669, 2.28, 10.502], [11.106, 5.317, 5.443], [11.071, 2.81, 2.213], [2.31, 11.608, 1.218]]}}, "run_times": ["melt and quenches on learned NEPs in LAMMPS, and an anneal on PET-MAD-S 1.6, 6 runs (100 atoms): 3,524 to 4,497 s each on 4 vCPUs (AMD EPYC).", "r²SCAN+rVV10 relaxation in VASP, 6 runs (100 atoms): 404 to 1,437 s each on 16 vCPUs (AMD EPYC).", "r²SCAN response to a field in VASP, 4 runs (100 atoms): 1,629 to 5,036 s each on 16 vCPUs (AMD EPYC).", "r²SCAN response to a field in VASP (again, by damped steps, as the Born charges had missed their sum rule) (100 atoms): 1,912 s on 16 vCPUs (Intel Xeon).", "r²SCAN+rVV10 force constants in VASP, 4 runs (100 atoms): 609 to 1,153 s each on 16 vCPUs (AMD EPYC, Intel Xeon).", "r²SCAN+rVV10 elastic constants in VASP, 6 runs (100 atoms): 736 to 1,307 s each on 16 vCPUs (AMD EPYC, Intel Xeon).", "HSE06 levels in VASP, 4 runs (100 atoms): 98 to 134 s each on 16 vCPUs (AMD EPYC, Intel Xeon).", "r²SCAN optical spectrum in VASP, 4 runs (100 atoms): 384 to 528 s each on 16 vCPUs (AMD EPYC, Intel Xeon)."]}